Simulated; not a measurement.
{"formula": "Tl3CeBr6", "space_group": "P2_1/c", "property": "Bader charges", "method": {"name": "r²SCAN+U (U = 1 eV on Ce), with Bader's analysis of the density", "program": "our DFT code", "known_error": "In our tests on over 100 crystals, our DFT code's and VASP's mean charges of an element differed by 0.01 e in the median, and by about 0.3 e at most, in perchlorates, where our DFT code's match a calculation with all the electrons."}, "notes": ["A Bader charge is not an oxidation state: in a salt it's usually smaller, and in an alloy it also counts how the atoms share the space.", "Our own script averages the atoms' charges, and gives any maximum of the density on a bond between two like atoms of a non-metal or metalloid to those atoms.", "The values leave out spin–orbit coupling.", "The remaining notes are on the crystal's structure and ground state.", "In our tests on UO₂, CeO₂ and CeF₃, the gap in r²SCAN+U was about 1 to 3 eV too narrow (against the measured gaps in Chen and Kaltsoyannis, J. Phys. Chem. C 126, 11426, 2022; Lukens et al., Chemical Science, 2023; and Itoh et al., Journal of Luminescence, 2009).", "r²SCAN+U can choose the wrong magnetic order, or give one to a crystal that really has none."], "caution": "The crystal's structure or ground state is in some doubt; see the notes after the results.", "structure": {"cell": {"a": 7.733, "b": 8.691, "c": 13.078, "beta": 121.07}, "sites": [["Tl", "2a", 0, 0, 0], ["Tl", "4e", 0.1964, 0.0901, 0.7348], ["Ce", "2d", 0.5, 0, 0.5], ["Br", "4e", 0.1354, 0.1651, 0.4499], ["Br", "4e", 0.2629, 0.7161, 0.4177], ["Br", "4e", 0.4147, 0.0664, 0.2594]], "relaxed_in": "r²SCAN+U (U = 1 eV on Ce)", "starting_structure": "a calculated one from the Open Quantum Materials Database"}, "values": {"mean_charges_e": {"Tl": 0.72, "Ce": 1.99, "Br": -0.69}, "mean_basin_volumes_Å3": {"Tl": 33.8, "Ce": 21.0, "Br": 41.6}}, "ground_state": {"method": "r²SCAN+U", "program": "our DFT code", "energy_above_hull_meV_per_atom": 27, "magnetic_order": "ferromagnetic", "kind_of_order_is_decided_in_this_method": false}, "notes_on_the_results": {"notes": ["The remaining notes are on the crystal's structure and ground state.", "The magnetic order is undecided, since the lowest states are too close to rank with confidence. The spins lie 7.7 Å or more apart and hardly couple, so they would be paramagnetic at all but the lowest temperatures."]}, "run_times": {"this_property": ["Our DFT code, r²SCAN+U single point with Bader charges (20 atoms, 60 k-points, spin-polarised): 2.0 min on 16 vCPUs (Intel Xeon)."]}}